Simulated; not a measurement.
{"formula": "BaAu2SbAs", "space_group": "P2_1/m", "property": "orbital make-up of the electronic states", "method": {"name": "r²SCAN+rVV10, with Löwdin's projections of the states", "program": "our DFT code", "known_error": "In our tests on 61 crystals, our DFT code and VASP agreed within 0.05 eV on a centre and 1 point on a share nine times in ten, but another choice of orbitals often changes a share by 10 to 60% of itself, and typically moves a centre by 0.1 eV, or by 0.3 for an early metal's d and 0.7 for a metal's p."}, "notes": ["Our DFT code projects the states on free atoms' orbitals, made orthogonal by Löwdin's method, and our own script averages over energy, so counts and shares are approximate.", "A shell's centre is the mean energy of the middle 80% of its filled states, over all its element's atoms, and its marks are the means around their 10% and 90% points. Its count includes its share of the bonds, so a formally empty shell has one too.", "Energies are from the Fermi level, and states are counted down to −12 eV, or −17 for Ba 5p, Sb 5s, Sb 5p, As 4s and As 4p. A shell may have gaps between its marks, so its centre is a mean and needn't be a level. Weight in a distant band can pull a mark far out, and the centre too.", "Densities of states are of both spins, and are converged to about 5%, except beside narrow peaks and in dips. Those at the Fermi level are averaged over about 0.1 eV, so beside a steep edge they take in its tail.", "The rest of the states lies in shells that aren't named, such as most elements' outer s, or in no orbital, as between the atoms. Most metals' empty p shells aren't projected on, so their neighbours' counts and shares take in part of that weight.", "The empty d shell of Ba is projected on for the shares, and not for the counts.", "The d shell of Ba is wide enough to take in part of the neighbours' states, so its weight at the Fermi level can be too high.", "These states are calculated without spin–orbit coupling, which would split Au 5d, Ba 5p and Sb 5p."], "values": {"filled_shells": {"Ba 5p": {"electrons_per_atom": 6.0, "centre_eV": -13.71, "lower_mark_eV": -13.9, "upper_mark_eV": -12.8}, "Au 5d": {"electrons_per_atom": 9.7, "centre_eV": -4.94, "lower_mark_eV": -6.1, "upper_mark_eV": -3.2}, "Sb 5s": {"electrons_per_atom": 1.8, "centre_eV": -9.6, "lower_mark_eV": -10.8, "upper_mark_eV": -3.4}, "Sb 5p": {"electrons_per_atom": 4.0, "centre_eV": -3.15, "lower_mark_eV": -6.2, "upper_mark_eV": -0.6}, "As 4s": {"electrons_per_atom": 1.9, "centre_eV": -10.97, "lower_mark_eV": -12.9, "upper_mark_eV": -4.1}, "As 4p": {"electrons_per_atom": 3.9, "centre_eV": -3.42, "lower_mark_eV": -6.7, "upper_mark_eV": -0.7}}, "states_at_the_fermi_level_per_eV_per_atom": 0.38, "mean_states_per_eV_per_atom_in_ranges_from_the_fermi_level": {"−1.5 to 0 eV": 0.44, "−0.3 to 0 eV": 0.33, "0 to 0.3 eV": 0.36, "0 to 1.5 eV": 0.27}, "shares_at_the_fermi_level_percent": {"As 4p": 32, "Sb 5p": 28, "Au 5d": 17, "Ba 5d": 11, "As 4s": 2, "Sb 5s": 1, "the rest": 9}, "states_at_the_fermi_level_per_eV_per_atom_of_its_element": {"Ba 5d": 0.21, "Au 5d": 0.16, "Sb 5s": 0.015, "Sb 5p": 0.53, "As 4s": 0.044, "As 4p": 0.6}}, "structure": {"cell": {"a": 4.886, "b": 4.757, "c": 10.537, "beta": 91.39}, "sites": [["Ba", "2e", 0.2377, 0.25, 0.2618], ["Au", "2e", 0.2527, 0.25, 0.6066], ["Au", "2e", 0.8121, 0.25, 0.0018], ["Sb", "2e", 0.3048, 0.25, 0.869], ["As", "2e", 0.7495, 0.25, 0.5012]], "relaxed_in": "r²SCAN+rVV10", "starting_structure": "a calculated one from the Open Quantum Materials Database"}, "ground_state": {"method": "r²SCAN+rVV10", "program": "our DFT code", "energy_above_hull_meV_per_atom": 0, "magnetic_order": "none"}, "notes_on_the_results": {"notes": ["Within 1.5 eV of the Fermi level the density of states, per eV and atom and averaged over about 0.1 eV, is highest (0.53) at −1.40 eV. Within 1.5 eV of the Fermi level it is lowest (0.17) at +0.80 eV."]}, "run_times": {"this_property": ["Our DFT code, r²SCAN+rVV10 single point with density of states, 2 runs (10 atoms, 224 k-points, 1,372-point k-mesh for the density of states): 52 to 55 s each on 16 vCPUs (AMD EPYC).", "Of these, the runs added for the analysis of the shells (methods run: r²SCAN+rVV10) used 15 vCPU-minutes.", "Of these, the runs added for the analysis of the Fermi level (methods run: r²SCAN+rVV10) used 14 vCPU-minutes.", "A calculation may also rest on runs that weren't added for it."]}}